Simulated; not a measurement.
{"formula": "Y2HfAg", "space_group": "P4/mmm", "property": "orbital make-up of the electronic states", "method": {"name": "r²SCAN, with Löwdin's projections of the states", "program": "our DFT code", "known_error": "In our tests on 61 crystals, our DFT code and VASP agreed within 0.05 eV on a centre and 1 point on a share nine times in ten, but another choice of orbitals often changes a share by 10 to 60% of itself, and typically moves a centre by 0.1 eV, or by 0.3 for an early metal's d and 0.7 for a metal's p."}, "notes": ["Our DFT code projects the states on free atoms' orbitals, made orthogonal by Löwdin's method, and our own script averages over energy, so counts and shares are approximate.", "A shell's centre is the mean energy of the middle 80% of its filled states, over all its element's atoms, and its marks are the means around their 10% and 90% points. Its count includes its share of the bonds, so a formally empty shell has one too.", "Energies are from the Fermi level, and states are counted down to −12 eV, or −17 for Y 4d and Hf 5d. A shell may have gaps between its marks, so its centre is a mean and needn't be a level. Weight in a distant band can pull a mark far out, and the centre too.", "Densities of states are of both spins, and are converged to about 5%, except beside narrow peaks and in dips. Those at the Fermi level are averaged over about 0.1 eV, so beside a steep edge they take in its tail.", "The rest of the states lies in shells that aren't named, such as most elements' outer s, or in no orbital, as between the atoms. Most metals' empty p shells aren't projected on, so their neighbours' counts and shares take in part of that weight.", "The d shell of Y is wide enough to take in part of the neighbours' states, so its weight in the filled states and at the Fermi level can be too high.", "These states are calculated without spin–orbit coupling, which would split Hf 5d."], "values": {"filled_shells": {"Y 4d": {"electrons_per_atom": 2.2, "centre_eV": -1.34, "lower_mark_eV": -4.0, "upper_mark_eV": -0.2}, "Hf 5d": {"electrons_per_atom": 3.0, "centre_eV": -0.91, "lower_mark_eV": -2.2, "upper_mark_eV": -0.2}, "Ag 4d": {"electrons_per_atom": 9.8, "centre_eV": -5.14, "lower_mark_eV": -5.5, "upper_mark_eV": -4.7}}, "states_at_the_fermi_level_per_eV_per_atom": 0.91, "mean_states_per_eV_per_atom_in_ranges_from_the_fermi_level": {"−1.5 to 0 eV": 1.02, "−0.3 to 0 eV": 0.94, "0 to 0.3 eV": 0.88, "0 to 1.5 eV": 0.92}, "shares_at_the_fermi_level_percent": {"Y 4d": 49, "Hf 5d": 33, "Ag 4d": 1, "the rest": 17}, "states_at_the_fermi_level_per_eV_per_atom_of_its_element": {"Y 4d": 0.89, "Hf 5d": 1.2, "Ag 4d": 0.035}}, "structure": {"cell": {"a": 3.421, "c": 8.623}, "sites": [["Y", "2g", 0, 0, 0.2654], ["Hf", "1c", 0.5, 0.5, 0], ["Ag", "1d", 0.5, 0.5, 0.5]], "relaxed_in": "r²SCAN", "starting_structure": "a calculated one from the Alexandria database"}, "ground_state": {"method": "r²SCAN", "program": "our DFT code", "energy_above_hull_meV_per_atom": 120, "magnetic_order": "none"}, "notes_on_the_results": {"notes": ["Within 1.5 eV of the Fermi level the density of states, per eV and atom and averaged over about 0.1 eV, is highest (1.41) at −0.55 eV. Within 1.5 eV of the Fermi level it is lowest (0.67) at −1.30 eV."]}, "run_times": {"this_property": ["Our DFT code, r²SCAN single point with density of states (4 atoms, 400 k-points, 2,888-point k-mesh for the density of states): 46 s on 4 vCPUs (Intel Xeon)."]}}